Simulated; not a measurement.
{"formula": "ZnGa2Sn2", "space_group": "P4/mbm", "property": "electric field gradients and quadrupole couplings", "method": {"name": "r²SCAN", "program": "dft", "known_error": "In our tests on 74 crystals, 83 quadrupole couplings of various elements lay typically 10% from the measured ones, and within 25% four times in five, though small ones can be far off."}, "notes": ["The gradients are for atoms at rest. Vzz is the tensor's principal value of largest size. A coupling is the size of eQVzz/h, for the isotope's tabulated quadrupole moment Q (Stone, IAEA, INDC(NDS)-0833, 2021).", "Spin–orbit coupling is left out, which can move the gradients at and beside Sn. In our tests it moved some heavy elements' by next to nothing, and Bi's in Bi₂Se₃ by over half.", "The remaining notes are on the crystal's structure and ground state.", "r²SCAN puts grey tin, the reference for Sn, about 0.1 eV per atom too far below white tin, the metal (against the real difference in Mehl et al., arXiv:2010.07168). So a metal's formation energy can be about 0.1 eV too high for each Sn atom, as our fit to measured intermetallics also finds, with a wide scatter. That changes its energy above the hull only where elemental Sn is a competing phase."], "caution": "Some of these results are doubtful; see the notes after them.", "values": {"sites": {"Zn": {"Vzz_1e21_V_per_m2": 7.43, "asymmetry": 0.0, "isotope": "67Zn", "quadrupole_coupling_size_MHz": 21.9, "highest_NQR_line_MHz": 6.57}, "Ga": {"Vzz_1e21_V_per_m2": -3.11, "asymmetry": 0.72, "Vzz_axis": "at right angles to c (towards a neighbouring Ga)", "isotope": "69Ga", "quadrupole_coupling_size_MHz": 12.8, "highest_NQR_line_MHz": 6.96}, "Sn": {"Vzz_1e21_V_per_m2": -6.09, "asymmetry": 0.01}}}, "structure": {"cell": {"a": 6.433, "c": 5.456}, "sites": [["Zn", "2a", 0, 0, 0], ["Ga", "4g", 0.137, 0.637, 0], ["Sn", "4h", 0.2235, 0.7235, 0.5]], "relaxed_in": "r²SCAN", "starting_structure": "a calculated one from the Alexandria database"}, "ground_state": {"method": "r²SCAN", "program": "dft", "energy_above_hull_meV_per_atom": 185, "magnetic_order": "none"}, "notes_on_the_results": {"notes": ["By Löwdin's projections, Ga's p orbital along the axis of Vzz holds 0.75 electrons, and the two across it 0.75 each on average. These counts move charge from anions to cations, so they compare only between sites with like neighbours, and to about 0.03 electron. In our tests an imbalance of under 0.2 electron followed the gradient poorly.", "At Zn and Sn, a coarser mesh of k-points may change the gradient by up to a quarter, or by 0.04 × 10²¹ V/m² where it is small.", "The remaining notes are on the crystal's structure and ground state.", "The crystal's relaxation moved far from the starting structure."]}, "run_times": {"this_property": ["r²SCAN single point with electric field gradients (10 atoms, 1,764 k-points): 9 s on 16 vCPUs (AMD EPYC).", "r²SCAN single point with electric field gradients (10 atoms, 784 k-points): 48 s on 4 vCPUs (Intel Xeon).", "r²SCAN single point (10 atoms, 384 k-points): 48 s on 4 vCPUs (Intel Xeon).", "Together these used 8.8 vCPU-minutes."]}}